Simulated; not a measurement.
{"fragment": "Cl", "formula": "Cl", "covered_by": "CH*, 6 in the cell, or 6.4 a nm²", "face": "NiAl(110)", "about": "Part of a network of reactions for the thermal atomic layer deposition of NiAl on itself. The slab was cut from the crystal at rev-vdW-DF2's lattice (a = 2.881 Å), and is 6.2 Å thick, with its lowest 50% of atoms held and Al and Ni outermost. In rev-vdW-DF2 it had the lowest surface energy of 8 endings of 5 low-index faces that aren't polar, each in its smallest cell, at chemical potentials midway between those of the film's equilibria with its two neighbouring solids. In rev-vdW-DF2's tests of this slab with Cl, CO and an adatom, a finer k-mesh than the energies' moved an energy of adsorption by up to 0.02 eV (1.2%), a wider cell (where the site was the same) by 0.01 eV (1.1%), and more held layers by 0.04 eV (2.9%), where the percentages are of those energies' mean size.", "method": "Plane-wave PAW DFT in our DFT code. rev-vdW-DF2 made the structures and vibrations, from starts that learned potentials proposed, and r²SCAN+rVV10, optB88-vdW and RPBE are single points on those structures. optB88-vdW is close kin to rev-vdW-DF2, so their agreement shows little. RPBE has no dispersion, so it binds large fragments too weakly, to the slab and to each other. A star marks what is adsorbed. Energies are electronic, with no zero-point energy unless they say so. PET-MAD ran with D3 dispersion. The slab is Al32Ni32, with its lowest 32 atoms held, in a cell of 0.94 nm² by 22.5 Å, with a dipole correction. Its k-mesh is 2×2 shifted for structures and 3×3 for energies, which are extrapolated from a Gaussian smearing of 0.2 eV. Each energy had a search for lower electronic states. rev-vdW-DF2's also tested for a magnet, and the other methods have spin only where it found one. In a bond or a structure the slab's atoms are marked (s) and the layer's (l), and z is from the slab's highest atom under the layer alone. Atoms count as bonded within 1.22 times the sum of their covalent radii plus 0.1 Å, and hollows of different stacking aren't told apart. Wavenumbers are with the slab held still, so by the reduced mass the stretch of a bond to one of its atoms is too low, by up to about half where that atom is much the lighter. The layer is held still too, so the stretch of a heavy atom's bond to one of its light atoms can be several times too low. The layer's copies are spectators, and whatever the equation names is added to them. Every structure has that same count, which stay whole on the slab but are arranged anew, and its energy is taken against the layer alone, as its own search arranged it, which needn't be the lowest way. What is added can squeeze the spectators into the rest of a small cell, which can cost more than on a wide face at this coverage. Only a metal atom that is added, bare or in a complex, may bond to spectators, and not if one of its ligands is their like. Any other bond to one counts as another species, and so as another step. Whether such a layer would form, or last at a process's temperature, isn't tested here.", "the_layer_alone_in_rev-vdW-DF2": {"copies_by_their_bonds": {"C to 2 Al and 2 Ni": 4, "C to 1 Al and 2 Ni": 2}}, "known_errors": ["Against 9 binding energies of H, O and small molecules on Ru, Rh and Ir, derived from measurements, the mean absolute error was 0.33 eV (29% of the mean size) in rev-vdW-DF2, 0.49 (43%) in r²SCAN+rVV10, 0.33 (29%) in optB88-vdW and 0.29 (25%) in RPBE. In rev-vdW-DF2, all of them were too strong. RPBE's error is mostly that of NH₃ and two alkanes, which it binds too weakly or not at all. In rev-vdW-DF2, 7 differences between them of over 0.2 eV (0.61 on average) were 25% off, and 100% had the right sign. So rev-vdW-DF2 missed our pass mark (0.2 eV and 25%, with differences under 50% off and 85% right in sign). Trends between faces are barely tested. No measured case had a halogen, a precursor or a large ligand, or was on Mo or a compound.", "That check is of clean faces. Among spectators only two values were checked, water's binding among O on Ru and CO's barrier to burning among O on Rh (with 0.44 of a layer, against the measured 0.5), and the mean absolute error was 0.18 eV (20% of the mean size) in rev-vdW-DF2, 0.33 (37%) in r²SCAN+rVV10, 0.18 (21%) in optB88-vdW and 0.27 (30%) in RPBE. These are too few for a pass.", "A lower arrangement may exist. A fragment that is no step's reactant has seldom had such a start.", "Of 161 random states and tops on covered faces, a search twice as long from another seed found one lower by over 0.1 eV for 29 (18%), by 1.12 eV at most, and only a higher one for 25. It found one for 1 of the 2 that had none.", "In 14 random cases with no spin in the narrower cells, VASP's r²SCAN+rVV10 gave the saddles' heights over their two ends within 0.008 eV of this program's on average (1.0% of their mean size), and 0.04 eV at worst."], "search": "The learned potential PET-MAD relaxed 72 starts, and then 32 changes to the lowest. Some were set aside, as two spectators came within bonding distance (4 starts). Another learned potential relaxed the lowest again. DFT relaxed 5 of the proposed structures.", "reaction": "Cl(g) → Cl*", "its_energy_eV": {"covered": {"rev-vdW-DF2": -3.39, "r²SCAN+rVV10": -3.27, "optB88-vdW": -3.52, "RPBE": -3.0, "range": "0.52 eV, 16% of their mean size (0.25 eV without RPBE)", "signs": "agree"}, "clean": {"rev-vdW-DF2": -3.32, "r²SCAN+rVV10": -3.45, "optB88-vdW": -3.29, "RPBE": -2.77}}, "rise_from_the_clean_face_eV": {"rev-vdW-DF2": -0.07, "r²SCAN+rVV10": 0.19, "optB88-vdW": -0.23, "RPBE": -0.22, "range": "0.42 eV, 237% of their mean size (0.42 eV without RPBE)", "signs": "differ"}, "in_rev-vdW-DF2": {"bonded": "Cl to 1 Al", "bonded_on_the_clean_face": "Cl to 1 Al and 2 Ni", "bonds_to_the_slab_Å": {"Cl1–Al(s)": [2.17]}, "bader_charge_e": -0.8, "work_function_eV": {"the_layer_alone": 4.4, "with_it": 5.01}, "to_the_nearest_spectators_Å": ["Cl1–H(l) 2.88", "Cl1–H(l) 3.26", "Cl1–C(l) 3.98"], "structure_Å": "Cl1 0.00 0.00 2.72; Al(s) 0.34 -0.16 0.58; H(l) 2.35 -1.55 2.11; H(l) -0.65 3.11 2.01; C(l) 0.19 -3.50 0.82"}, "notes_on_the_results": {"doubts": ["Cl*, with the layer, moves an atom of the slab by about 0.76 Å, so it doesn't simply lie on the face as that was cut."]}, "run_times": ["a search for a fragment's layers with the learned potential PET-MAD (84 atoms): 922 s on 16 vCPUs (AMD EPYC).", "anneals by molecular dynamics, and relaxations with a learned potential, and not DFT (76 atoms): 112 s on one shared H100.", "relaxations with a learned potential, and not DFT, 2 runs (76 to 77 atoms): 1 s each on one shared H100.", "rev-vdW-DF2 relaxation of a slab in our DFT code, 10 runs (76 to 77 atoms): 24 to 104 s each on 16 vCPUs (AMD EPYC, Intel Xeon).", "rev-vdW-DF2 single point on a slab in our DFT code, with a search for lower electronic states, 4 runs (76 to 77 atoms): 19 to 184 s each on 16 vCPUs (AMD EPYC).", "a search for a fragment's poses with the learned potential PET-MAD (65 atoms): 46 s on 16 vCPUs (AMD EPYC).", "a search for a fragment's poses among spectators with the learned potential PET-MAD (77 atoms): 230 s on 16 vCPUs (AMD EPYC).", "r²SCAN+rVV10 single point on a slab in our DFT code, with a search for lower electronic states, 2 runs (76 to 77 atoms): 75 to 91 s each on 16 vCPUs (AMD EPYC).", "optB88-vdW single point on a slab in our DFT code, with a search for lower electronic states, 2 runs (76 to 77 atoms): 26 to 33 s each on 16 vCPUs (AMD EPYC).", "RPBE single point on a slab in our DFT code, with a search for lower electronic states, 2 runs (76 to 77 atoms): 21 to 23 s each on 16 vCPUs (AMD EPYC).", "rev-vdW-DF2 force constants of an adsorbate by finite differences in our DFT code (77 atoms): 64 s on 16 vCPUs (AMD EPYC)."]}